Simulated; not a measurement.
{"subject": "A step of wet etching: the In–O bond of InF₂(H₂O)–OIn(OH)₂(H₂O), attacked in water by OH⁻, with 3 further water molecules", "context": "The cluster is a free molecule that stands for one site of In₂O₃, with no lattice to hold it. A metal starts with at most four neighbours here, fewer than it has in many solids, and so may react far more easily than its film. Its levels include its uptake of water, which is taken to be fast, so they aren't like for like with a nonmetal's. It can take up only the case's own few waters, which it shares with any second metal, so it may still have too few. The etchant is met in TMAH, KOH and ammonia baths. Clusters and etchants are crossed systematically, so this needn't be a workable etch, and one step's rate isn't a film's etch rate.", "cluster_smiles": "[OH][In]([OH])(<-[OH2])[O:2][In:1](<-[OH2])([F])[F]", "etchant_smiles": "[OH-:3]", "numbered_atoms": "1 is the centre, 2 leaves it, and 3 or an atom like it attacks. Protons on N, O, S and halogens are free to move, so the names are of the starting forms.", "total_charge": -1, "method": {"search": "A learned potential (OrbMol-v2), with a correction for the solvent that we fitted to DFT, searched at random for the complexes, intermediates and saddles, with protons passing directly or by way of the other molecules. It kept only paths on which the named etchant breaks the named bond, though a water may bind the centre too, and which leave the cluster's other bonds whole. So an attack by another of the molecules, on another bond or on a capping group may be faster. It also left out structures with a further bridge to a metal, which can be much lower. Most of that search ran on a quicker network that we taught to copy the potential, which then refined the lowest. A second search tried more of the waters on each metal, and other ways of sharing them and their protons, at the minima and saddles of the likelier paths, and a third did so again at those that then seemed to decide the barrier. DFT converged those that seemed clearly lower, and ωB97M-V chose among them. B3LYP-D4 binds each of a metal's ligands about 10 kJ/mol more weakly than ωB97M-V. That, and its liking for H₃O⁺, were then allowed for in choosing those forms, the paths and the side wells. All structures are closed shells, so no path by way of radicals, or of the solid's own electrons and holes, was searched.", "structures_and_vibrations": "B3LYP-D4 in PySCF, in a C-PCM continuum of water with SMD's radii (but at least 2 Å for metals), then converged the lowest candidates, followed each saddle downhill to both its ends by relaxations in short steps, and gave the vibrations, by differences of its forces. Its basis is def2-SVP on H to F, and def2-TZVP on heavier atoms without the main groups' f functions, with diffuse functions on N, chalcogens and halogens. Every structure, vibration and energy here is from DFT or beyond. ", "energies": "Final energies are single points by PySCF, in the def2-TZVPD basis with density fitting, in SMD's continuum of water at 25 °C, with SMD18's radii for Br and I and at least 2 Å for each metal. Elements past Kr have def2's scalar-relativistic core potentials, and there is no other relativity, no spin–orbit coupling and no counterpoise correction. The second continuum is C-PCM, with 1.2 times the van der Waals radii (1.32 Å for H, and at least 2.4 Å for metals) and no surface tensions. The values in a vacuum are on the same structures. There most ions with two or more negative charges don't bind their last electrons, which only the basis holds in. CCSD(T) is a composite estimate of its basis limit in a vacuum, with ωB97M-V's solvation energy added: Hartree–Fock in quadruple zeta, MP2's correlation extrapolated from triple and quadruple zeta (both by PySCF), and Psi4's DLPNO-CCSD(T) less its local MP2 in triple zeta, with its normal cut-offs, but for a tight one on pairs and looser ones on triples. The bases are jun-cc-pV(n+d)Z for H, B to F and Al to Cl, cc-pwCVnZ for the d block, and aug-cc-pwCVnZ less its highest diffuse shell for the heavier p block, with core potentials from Cu on. The d block's outer cores and the heavier p block's d shells are correlated, and other cores are frozen. On 14 small reactions of ours, the local approximation was 0.014 eV (0.6% of their mean size) from canonical CCSD(T) on average, and at most 0.04 eV (3%), and bound every complex a little too weakly.", "charges_and_bond_orders": "Charges, Wiberg's bond orders (both in intrinsic atomic orbitals) and frontier levels are ωB97M-V's in SMD. Atoms are numbered by their lines in that point's own structure, and angles are in degrees.", "free_energies": "A free energy adds to each method's energy the zero-point and thermal terms of a rigid rotor and harmonic oscillator, with Grimme's free-rotor entropy for soft modes, at 1 mol/L. Each state is the lowest arrangement that was found for it, with no symmetry number or entropy of conformers, so values are for one bond. Changes of conformer and of hydrogen bonds, the moves of protons away from an intermediate's centre or within the reactants' and products' complexes, and a metal's uptake of water are all taken to be fast.", "barriers_and_rates": "The barrier is the largest rise in free energy along the path, from the separate reactants, their complex, or any intermediate that is reached before that rise's top. B3LYP-D4, with estimated thermal terms, judges which minima off the path are so reached. But where such a minimum seemed deep enough to raise the barrier, and its way in lay within about 30 kJ/mol of that top, ωB97M-V at 25 °C settles it for all methods. Every method's barrier is along the path that is lowest by ωB97M-V, which needn't be its own lowest. Rates are Eyring's, with no tunnelling or recrossing. The continuum is that of pure water at 25 °C at every temperature, which is a rough stand-in for a hot or concentrated bath, and its own entropy is counted in the energy. Bringing molecules together costs a gas's entropy here, so a barrier from the separate reactants probably grows too fast with temperature, by roughly 15 kJ/mol in 100 K, and these rates give no reliable activation energy."}, "known_errors": "These calculations missed their check against measurements, in every method. On 31 measured rates of molecules in water, ωB97M-V's barriers are 13 kJ/mol (17%) off on average, which is over a hundredfold in rate. It orders 49 of 53 clearly different pairs of molecules' rates rightly, but its differences are about as far off as the measured ones are large. Against 19 etch rates of Si, Ge and their compounds, each taken as one site's barrier, it's 27 kJ/mol (30%) off, and orders only 16 of 21 clear pairs rightly, so it doesn't predict selectivities. Its 22 activation energies are 30 kJ/mol (51%) too low on average. No molecule tested an oxidation, fluoride's attack on Si, or any bond of Si or Ge but Si–O, and nothing tested HfO₂, ZrO₂, a low-k film or any III–V compound but AlN. For metals, ωB97M-V's barriers are 15 kJ/mol (29%) too low on average for eight exchanges on dissolved Al and Ga. Against nine etch rates of metals' oxides they are 44 (54%) too low, and order only 8 of 14 clear pairs rightly. Water's own path also runs in such a bath, so a barrier above water's doesn't mean that this etchant slows the step. In our own tests, three new searches in place of the one, with an earlier and less thorough way of following them up, moved 102 barriers by 4 kJ/mol (6%) on average, 13 of them by over 10, and by at most 26. Converging and vibrating the structures again in a triple-zeta basis on every atom moved 21 smaller cases' barriers by 1.2 kJ/mol (1.4%) on average, and by at most 4. The forces leave out the grid's response. Adding it, on a finer grid, moved 34 structures' free energies by 0.3 kJ/mol on average (0.4% of a typical barrier), and by at most 3.", "separate_reactants": {"about": "The zero of every level is the cluster alone at 1 mol/L, and the etchant together with its waters at 1 mol/L, each in the continuum. The cluster's form has OH(In) and OH(In)(In) in place of the named form's O(In)(In) and OH₂(In), since none was found that is clearly lower by ωB97M-V. Its metal has taken up no more water there, so the other levels include any that it then binds.", "cluster": {"centre": "In6", "centre's_charge": 1.76, "centre's_neighbours": [{"atoms": "In6–O5", "group": "OH(In), which leaves", "length_ang": 2.104, "bond_order": 0.42, "charge": -0.9, "hydrogen_bonds_accepted": 0}, {"atoms": "In6–O7", "group": "OH", "length_ang": 2.055, "bond_order": 0.54, "charge": -0.9, "hydrogen_bonds_accepted": 1, "angle_from_the_leaving_atom": 103}, {"atoms": "In6–F8", "group": "F", "length_ang": 2.02, "bond_order": 0.5, "charge": -0.69, "hydrogen_bonds_accepted": 0, "angle_from_the_leaving_atom": 108}, {"atoms": "In6–F9", "group": "F", "length_ang": 2.02, "bond_order": 0.49, "charge": -0.69, "hydrogen_bonds_accepted": 0, "angle_from_the_leaving_atom": 108}], "highest_filled_eV": -10.895, "lowest_empty_eV": -0.275, "imaginary_modes_counted_as_real_per_cm": ["20i"]}, "etchant_with_its_waters": {"molecules": "OH⁻ + 3 H₂O", "highest_filled_eV": -9.85}}, "mechanism": "hydrolysis, in which the metal's uptake of water isn't counted as a step of its own", "lowest_path_found": [{"point": "the reactants' complex", "molecules": "In₂H₁₁O₈F₂⁻ + H₂O", "free_energy_at_25_C_kJ_per_mol": {"ωB97M-V": -97.4, "PBE0-D3(BJ)": -76.9, "r²SCAN-D4": -107.5, "LC-ωPBE-D3(BJ)": -80.7, "ωB97M-V in C-PCM": -142.3}, "energy_without_thermal_terms_by_ωB97M-V_kJ_per_mol": -192.0, "centre": "In6", "centre's_charge": 1.6, "centre's_neighbours": [{"atoms": "In6–O5", "group": "OH(In), which leaves", "length_ang": 2.188, "bond_order": 0.35, "charge": -0.91, "hydrogen_bonds_accepted": 0}, {"atoms": "In6–O7", "group": "OH₂", "length_ang": 2.315, "bond_order": 0.26, "charge": -0.74, "hydrogen_bonds_accepted": 0, "angle_from_the_leaving_atom": 82}, {"atoms": "In6–F8", "group": "F", "length_ang": 2.089, "bond_order": 0.41, "charge": -0.74, "hydrogen_bonds_accepted": 0, "angle_from_the_leaving_atom": 91}, {"atoms": "In6–F9", "group": "F", "length_ang": 2.085, "bond_order": 0.42, "charge": -0.74, "hydrogen_bonds_accepted": 0, "angle_from_the_leaving_atom": 169}, {"atoms": "In6–O10", "group": "OH₂", "length_ang": 2.285, "bond_order": 0.27, "charge": -0.77, "hydrogen_bonds_accepted": 0, "angle_from_the_leaving_atom": 89}, {"atoms": "In6–O12", "group": "OH", "length_ang": 2.124, "bond_order": 0.45, "charge": -0.94, "hydrogen_bonds_accepted": 1, "angle_from_the_leaving_atom": 92}]}, {"point": "saddle 1", "what": "Between the two ends of its descents, In6–O5 breaks.", "unstable_mode_per_cm": "67i", "that_mode_mostly_changes": ["O5–In6"], "free_energy_at_25_C_kJ_per_mol": {"ωB97M-V": -65.7, "PBE0-D3(BJ)": -50.1, "r²SCAN-D4": -78.3, "LC-ωPBE-D3(BJ)": -51.0, "ωB97M-V in C-PCM": -102.0}, "energy_without_thermal_terms_by_ωB97M-V_kJ_per_mol": -156.1, "centre": "In6", "centre's_charge": 1.6, "centre's_neighbours": [{"atoms": "In6–O5", "group": "OH(In), which leaves", "length_ang": 3.118, "bond_order": 0.07, "charge": -0.92, "hydrogen_bonds_accepted": 1}, {"atoms": "In6–O7", "group": "OH", "length_ang": 2.09, "bond_order": 0.5, "charge": -0.92, "hydrogen_bonds_accepted": 1, "angle_from_the_leaving_atom": 74}, {"atoms": "In6–F8", "group": "F", "length_ang": 2.069, "bond_order": 0.44, "charge": -0.73, "hydrogen_bonds_accepted": 0, "angle_from_the_leaving_atom": 174}, {"atoms": "In6–F9", "group": "F", "length_ang": 2.114, "bond_order": 0.38, "charge": -0.7, "hydrogen_bonds_accepted": 1, "angle_from_the_leaving_atom": 82}, {"atoms": "In6–O10", "group": "OH₂", "length_ang": 2.285, "bond_order": 0.27, "charge": -0.76, "hydrogen_bonds_accepted": 0, "angle_from_the_leaving_atom": 100}, {"atoms": "In6–O12", "group": "OH", "length_ang": 2.093, "bond_order": 0.5, "charge": -0.92, "hydrogen_bonds_accepted": 1, "angle_from_the_leaving_atom": 73}]}, {"point": "the products' complex", "molecules": "InH₇O₄F₂ + InH₆O₅⁻", "free_energy_at_25_C_kJ_per_mol": {"ωB97M-V": -71.2, "PBE0-D3(BJ)": -51.4, "r²SCAN-D4": -80.7, "LC-ωPBE-D3(BJ)": -57.8, "ωB97M-V in C-PCM": -110.2}, "energy_without_thermal_terms_by_ωB97M-V_kJ_per_mol": -147.0, "centre": "In6", "centre's_charge": 1.6, "centre's_neighbours": [{"atoms": "In6–O5", "group": "OH(In), which leaves", "length_ang": 4.239, "bond_order": 0, "charge": -0.93, "hydrogen_bonds_accepted": 1}, {"atoms": "In6–O7", "group": "OH₂", "length_ang": 2.26, "bond_order": 0.28, "charge": -0.77, "hydrogen_bonds_accepted": 0}, {"atoms": "In6–F8", "group": "F", "length_ang": 2.096, "bond_order": 0.4, "charge": -0.75, "hydrogen_bonds_accepted": 0}, {"atoms": "In6–F9", "group": "F", "length_ang": 2.094, "bond_order": 0.41, "charge": -0.75, "hydrogen_bonds_accepted": 0}, {"atoms": "In6–O10", "group": "OH₂", "length_ang": 2.251, "bond_order": 0.29, "charge": -0.77, "hydrogen_bonds_accepted": 0}, {"atoms": "In6–O12", "group": "OH₂", "length_ang": 2.244, "bond_order": 0.29, "charge": -0.76, "hydrogen_bonds_accepted": 0}, {"atoms": "In6–O13", "group": "OH", "length_ang": 2.102, "bond_order": 0.52, "charge": -1.03, "hydrogen_bonds_accepted": 0}], "imaginary_modes_counted_as_real_per_cm": ["77i"]}], "barrier": {"at_25_C_kJ_per_mol": {"ωB97M-V": 31.7, "PBE0-D3(BJ)": 26.8, "r²SCAN-D4": 29.2, "LC-ωPBE-D3(BJ)": 29.6, "ωB97M-V in C-PCM": 40.4}, "range_over_the_methods_kJ_per_mol": 13.6, "that_range_as_percent_of_ωB97M-V's_barrier": 43, "by_ωB97M-V_it_runs": "from the reactants' complex to saddle 1", "its_parts_by_ωB97M-V_kJ_per_mol": {"energy_in_a_vacuum": 38.5, "the_continuum": -2.6, "zero_point_energy": -4.0, "thermal_enthalpy": -0.7, "minus_T_times_entropy": 0.5}, "the_same_rise_by_the_structures'_B3LYP-D4_kJ_per_mol": 31.3}, "rates": [{"celsius": 25, "barrier_by_ωB97M-V_kJ_per_mol": 31.7, "log10_of_the_rate_per_second_with_1_mol_per_L_of_etchant": {"ωB97M-V": 7.2, "PBE0-D3(BJ)": 8.1, "r²SCAN-D4": 7.7, "LC-ωPBE-D3(BJ)": 7.6, "ωB97M-V in C-PCM": 5.7}}, {"celsius": 80, "barrier_by_ωB97M-V_kJ_per_mol": 32.1, "log10_of_the_rate_per_second_with_1_mol_per_L_of_etchant": {"ωB97M-V": 8.1, "PBE0-D3(BJ)": 8.8, "r²SCAN-D4": 8.5, "LC-ωPBE-D3(BJ)": 8.4, "ωB97M-V in C-PCM": 6.8}}], "net_reaction": {"about": "That bond's reaction with the neutral reagent, between separate molecules in the continuum with no explicit water, each at 1 mol/L but for water, which is pure. The form of [OH][In]([OH])(<-[OH2])[O][In](<-[OH2])([F])[F] that is used has OH(In) and OH(In)(In) in place of the named form's O(In)(In) and OH₂(In), since none was found that is clearly lower by ωB97M-V. Against eight measured equilibria, ωB97M-V's net reactions are 28 kJ/mol (109%) too favourable for the four in which HF replaces a borate's OH, and 6 (47%) off on average for the rest.", "smiles": "O + [OH][In]([OH])(<-[OH2])[O][In](<-[OH2])([F])[F] >> [OH][In](<-[OH2])([F])[F] + [OH][In]([OH])([OH])<-[OH2]", "free_energy_at_25_C_kJ_per_mol": {"ωB97M-V": 40.4, "PBE0-D3(BJ)": 45.1, "r²SCAN-D4": 43.6, "LC-ωPBE-D3(BJ)": 44.7, "CCSD(T)": 40.7, "ωB97M-V in C-PCM": 45.8}, "energy_without_thermal_terms_by_ωB97M-V_kJ_per_mol": 69.8}, "starts_in_the_search": 12478, "series": ["MF₂(H₂O)–OM(OH)₂(H₂O), in which what changes is the element M", "InF₂(H₂O)–OIn(OH)₂(H₂O) with each etchant"], "structures_ang": {"the separate cluster": ["O 1.455 0.121 -2.540", "In 1.327 -0.448 -0.591", "O -0.457 -1.695 -0.460", "O 2.696 -1.339 0.618", "O 0.525 1.261 0.388", "In -1.472 1.503 1.004", "O -2.340 -0.294 0.511", "F -2.217 3.145 0.092", "F -1.458 1.892 2.985", "H 1.943 -0.552 -3.041", "H -0.334 -2.479 0.102", "H 1.163 1.693 0.980", "H 3.524 -1.465 0.128", "H -1.268 -1.174 -0.079", "H -3.086 -0.170 -0.097"], "the reactants' complex": ["O 2.207 -0.342 -0.875", "In 0.319 -0.668 -1.751", "O -0.001 -1.103 -3.750", "O -0.030 -2.548 -0.799", "O -1.211 0.190 -0.519", "In -0.661 1.534 1.118", "O -1.666 -0.112 2.399", "F -2.511 2.498 0.995", "F -0.215 2.492 2.915", "O 1.237 0.305 1.453", "O 0.531 1.541 -2.452", "O 0.456 2.771 -0.198", "O -0.031 -2.126 1.770", "H 2.659 0.391 -1.319", "H -0.225 -2.043 -3.832", "H 0.062 3.654 -0.247", "H 0.628 -3.200 -1.082", "H -1.150 -0.955 2.261", "H -1.613 0.083 3.348", "H -1.803 -0.508 -0.198", "H -0.226 1.815 -2.992", "H 0.486 2.105 -1.593", "H 1.701 0.126 0.567", "H 0.954 -0.593 1.742", "H 0.123 -2.945 2.262", "H -0.020 -2.362 0.778"], "saddle 1": ["O -0.778 0.688 2.390", "In 0.838 1.216 1.155", "O 1.789 -0.797 1.772", "O 2.068 2.664 1.942", "O 1.404 0.599 -0.752", "In -0.924 -1.460 -1.006", "O 0.536 -2.389 0.167", "F -2.398 -2.861 -1.388", "F 0.023 -1.842 -2.857", "O -1.977 -1.103 0.990", "O -0.757 2.281 -0.072", "O -1.681 0.407 -1.574", "O 0.959 0.631 -3.428", "H -0.448 0.267 3.198", "H 1.578 -1.049 2.685", "H -1.307 0.628 -2.442", "H 1.727 2.939 2.807", "H 2.150 -0.015 -0.686", "H 1.199 -2.791 -0.415", "H 1.309 -1.476 1.171", "H -1.172 1.556 -0.677", "H -1.482 2.627 0.471", "H -2.890 -0.803 0.859", "H -1.527 -0.391 1.577", "H 0.620 -0.292 -3.424", "H 1.143 0.766 -2.464"], "the products' complex": ["O -0.559 -0.162 2.177", "In 1.119 0.970 1.477", "O 2.890 2.226 0.442", "O 1.893 1.727 3.243", "O 2.023 -0.665 0.524", "In -1.522 -1.139 -1.753", "O 0.299 -2.039 -0.761", "F -3.068 -0.014 -2.611", "F -0.730 -1.673 -3.616", "O -2.186 -0.370 0.255", "O -0.031 2.169 0.184", "O -0.214 0.679 -1.878", "O -2.602 -2.901 -1.370", "H -0.270 -1.029 2.498", "H 2.772 3.183 0.560", "H -0.452 1.234 -2.637", "H 3.760 2.032 0.828", "H 0.988 -1.459 -0.258", "H 0.047 -2.748 -0.149", "H 2.743 -0.382 -0.058", "H -0.181 1.305 -1.056", "H -0.923 2.265 0.549", "H -1.508 -0.331 1.047", "H -2.954 -0.867 0.576", "H 1.356 1.395 3.979", "H -2.690 -3.407 -2.191"]}, "run_times": ["search by a learned potential (OrbMol-v2) plus a model of solvation (26 atoms): 779 s on 32 vCPUs (AMD EPYC).", "convergence of saddles, with the descents to their ends, by B3LYP-D4 in C-PCM water, in PySCF, 2 runs (26 atoms): 621 to 816 s each on 16 vCPUs (AMD EPYC, Intel Xeon).", "relaxation of the lowest candidates by B3LYP-D4 in C-PCM water, in PySCF, 4 runs (26 atoms): 204 to 444 s each on 16 vCPUs (AMD EPYC, Intel Xeon).", "search by a learned potential (OrbMol-v2) plus a model of solvation, 7 runs (11 to 26 atoms): 68 to 623 s each on 16 vCPUs (AMD EPYC, Intel Xeon).", "vibrations by B3LYP-D4 in C-PCM water, in PySCF, 5 runs (26 atoms): 581 to 735 s each on 32 vCPUs (AMD EPYC).", "def2-TZVPD single points in PySCF, in four functionals in SMD water, and in ωB97M-V also in C-PCM and a vacuum, 5 runs (26 atoms): 798 to 1,007 s each on 8 vCPUs (AMD EPYC, Intel Xeon).", "relaxation of the lowest candidates by B3LYP-D4 in C-PCM water, in PySCF, 3 runs (15 atoms): 121 to 357 s each on 8 vCPUs (AMD EPYC, Intel Xeon).", "vibrations by B3LYP-D4 in C-PCM water, in PySCF, 2 runs (15 atoms): 241 to 536 s each on 16 vCPUs (AMD EPYC).", "def2-TZVPD single points in PySCF, in four functionals in SMD water, and in ωB97M-V also in C-PCM and a vacuum, 6 runs (3 to 15 atoms): 18 to 507 s each on 4 vCPUs (AMD EPYC).", "relaxation of the lowest candidates by B3LYP-D4 in C-PCM water, in PySCF, 5 runs (3 to 11 atoms): 17 to 154 s each on 4 vCPUs (AMD EPYC, Intel Xeon).", "vibrations by B3LYP-D4 in C-PCM water, in PySCF, 4 runs (3 to 11 atoms): 7 to 196 s each on 4 vCPUs (AMD EPYC).", "search by a learned potential (OrbMol-v2) plus a model of solvation, 3 runs (3 to 10 atoms): 10 to 211 s each on 4 vCPUs (AMD EPYC)."]}